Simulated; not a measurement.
{"formula": "La3EuHf4O14", "space_group": "R-3m", "property": "effective masses", "method": {"name": "r²SCAN without spin–orbit coupling or phonons, as the bare bands' conductivity masses, averaged over each edge's carriers at 300 K", "program": "The DFT code and BoltzTraP2 26.3.1"}, "notes": ["A carrier's mass is the harmonic mean over directions.", "The distance to the next band is the least at one k-point, among the states within 0.1 eV of the edge.", "A density-of-states mass is that of one band with both spins which would hold as many carriers.", "Spin–orbit coupling on its heavy atoms can change the masses markedly.", "The moments are held in their order, which a real crystal may have lost at 300 K. Another order, even of nearly the same energy, can halve or double a heavy mass.", "Values are capped at 50 mₑ. A heavier mass is only rough, and the interpolation's noise can make it far too light.", "Coordinates of k are in the reciprocal axes of the conventional cell.", "The remaining notes are on the crystal's structure and ground state.", "r²SCAN puts Eu's filled 4f levels too high, which narrows the gap of a compound of divalent Eu or closes it, and its volume can be 5% too small. It also binds trivalent Eu too weakly, by about 0.6 eV for each Eu atom beyond its usual error, in our test against measurement.", "Beside the open 4f shell of trivalent Ce, Eu or Yb, the gap in r²SCAN usually opens at the 4f levels, and was 4 to 8 times too narrow in our tests on five oxides.", "r²SCAN can choose the wrong magnetic order, or give one to a crystal that really has none."], "caution": "Some of these results are doubtful; see the notes after them.", "values": {"electron_mass_mₑ": 15, "electron_masses_by_direction_mₑ": {"in the ab plane": 11, "along c": "over 50"}, "electron_density_of_states_mass_mₑ": 6.6, "effective_density_of_conduction_states_at_300_K_per_cm3": 4.2e+20, "conduction_bottom_at": "zone-boundary point k = (0, 0, 1.5)", "distance_to_the_next_conduction_band_of_its_spin_eV": 3.88, "distance_to_the_conduction_bottom_of_the_other_spin_eV": 3.77, "hole_mass_mₑ": 5.1, "hole_masses_by_direction_mₑ": {"in the ab plane": 5.5, "along c": 4.4}, "hole_density_of_states_mass_mₑ": 5.9, "effective_density_of_valence_states_at_300_K_per_cm3": 3.6e+20, "valence_top_at": "Γ", "distance_to_the_next_valence_band_of_its_spin_eV": 0.02, "distance_to_the_valence_top_of_the_other_spin_eV": 0.13}, "structure": {"cell": {"a": 7.587, "c": 18.561}, "sites": [["La", "9d", 0.5, 0, 0.5], ["Eu", "3a", 0, 0, 0], ["Hf", "3b", 0, 0, 0.5], ["Hf", "9e", 0.5, 0, 0], ["O", "6c", 0, 0, 0.1212], ["O", "18h", 0.1372, 0.8628, 0.4436], ["O", "18h", 0.1379, 0.8621, 0.6933]], "relaxed_in": "r²SCAN", "starting_structure": "a guess, made by putting other elements into another crystal's structure, and relaxing or resizing it with learned potentials"}, "ground_state": {"method": "r²SCAN", "program": "dft", "energy_above_hull_meV_per_atom": 0, "magnetic_order": "ferromagnetic", "kind_of_order_is_decided_in_this_method": false}, "notes_on_the_results": {"notes": ["Electrons, whose edge lies at the zone-boundary point k = (0, 0, 1.5): 10.6 mₑ in the ab plane and 200 along c, with a harmonic mean of 15.5. Their density-of-states mass, that of one band with both spins which would hold as many carriers as all their valleys do, is 6.57 mₑ. At the edge's own wavevector, the next band of its spin lies 4.28 eV higher. Among the states within 0.1 eV of the edge, that vertical distance falls to about 3.88 eV. The other spin's edge lies about 3.77 eV higher.", "The gap of these bands, 0.69 eV, is well under HSE06's, 2.94, so their edges may be other states than the real ones, or have other shapes.", "The remaining notes are on the crystal's structure and ground state.", "Its Eu has a moment of about 6 μB, which marks it as trivalent, or nearly so. The real trivalent ion has no moment in its ground state, since its orbital moment, which is left out here, cancels its spin. r²SCAN also puts its one empty majority-spin 4f level at or just above the Fermi level, which closes any real gap or makes it far too narrow.", "The magnetic order is undecided, since the lowest states are too close to rank with confidence. The spins lie 7.6 Å or more apart and hardly couple, so they would be paramagnetic at all but the lowest temperatures.", "The gap depends on the order: in r²SCAN and on the same k-points, another state, with opposed spins and no net moment, has a gap that is 0.07 eV wider."], "on_the_method": {"known_error": "We have no test on magnets or on bands as narrow as its electrons' and holes', whose masses depend strongly on the functional, and whose real carriers often hop as small polarons."}}, "run_times": {"this_property": ["r²SCAN single point with band energies, 5 runs (22 atoms, 128 k-points, spin-polarised): from 38 s (bands at 32 k-points) to 5.5 min (bands at 320 k-points) on 16 vCPUs (Intel Xeon), summing to 11 min.", "BoltzTraP2, band interpolation and Boltzmann transport (22 atoms, 10 bands, 290 irreducible k-points): 7 s on 4 vCPUs (AMD EPYC).", "Together these used 2.9 vCPU-hours."]}}